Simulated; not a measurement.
{"formula": "ScTe", "space_group": "P6_3/mmc", "property": "phonon-limited electrical resistivity", "method": {"name": "Harmonic phonons and their coupling to the electrons by linear response in PBEsol, with spin–orbit coupling, and then the Boltzmann equation, whose result our own script scales to the converged plasma energy", "program": "dft", "known_error": "In our tests on 16 heavy metals it gave 0.6 to 1.3 times the measured resistivities, and typically 0.85 times."}, "notes": ["The mesh of phonons stands for a supercell 14 Å wide. The electrons' smearing of 0.4 eV, with which the phonons were calculated, can hide a weak charge-density wave.", "The resistivity that is given without an axis is the inverse of the conductivity's mean over directions, the mean free path is a mean too, and the plasma energy a root mean square.", "Spin fluctuations are left out, and if they are strong here they would add to the resistivity.", "In our tests on 19 superconductors, which were without spin–orbit coupling, λ in PBEsol missed the value inferred from experiment by a factor of 1.4 on average.", "It's in PBEsol since the DFT code's linear response in r²SCAN doesn't take spin–orbit coupling."], "caution": "Some of these results are doubtful; see the notes after them.", "structure": {"cell": {"a": 4.116, "c": 6.902}, "sites": [["Sc", "2a", 0, 0, 0], ["Te", "2c", "1/3", "2/3", 0.25]], "relaxed_in": "r²SCAN+rVV10", "starting_structure": "a calculated one from the Materials Project"}, "values": {"resistivity_300K_microohm_cm": 46, "resistivity_by_axis_300K_microohm_cm": {"a": 55, "c": 35}, "resistivity_rise_300K_percent_per_K": 0.36, "resistivity_77K_microohm_cm": 8.0, "resistivity_of_8nm_wire_along_best_of_three_axes_300K_microohm_cm": 47, "current_weighted_mean_free_path_300K_nm": 4.1, "drude_lifetime_300K_fs": 10, "electronic_thermal_conductivity_by_wiedemann_franz_300K_W_per_m_K": 16, "plasma_energy_eV": 3.2, "plasma_energy_by_axis_eV": {"a": 2.9, "c": 3.7}, "root_mean_square_fermi_speed_1e6_m_per_s": 0.35, "states_of_both_spins_at_fermi_level_per_eV_per_atom": 0.8, "electron_phonon_coupling_lambda": 0.37, "transport_electron_phonon_coupling": 0.42, "phonon_energy_below_which_half_of_the_transport_coupling_lies_meV": 13, "phonon_energy_below_which_half_of_the_resistivity_at_77K_lies_meV": 9.9}, "ground_state": {"method": "r²SCAN+rVV10", "program": "dft", "energy_above_hull_meV_per_atom": 0, "magnetic_order": "none"}, "notes_on_the_results": {"notes": ["The values aren't for the structure given, but for the one to which it relaxes again in PBEsol without dispersion forces or spin–orbit coupling, where its volume is 3.1% smaller and its cell's proportions change by 3%.", "In μΩ cm, the resistivity is 1207 times the transport coupling, λ_tr, over the square of the plasma energy in eV, times 0.96 for how fully 300 K excites the phonons, and times 0.98 for the rest: the current favours the states that scatter least, and the bands change within kT of the Fermi level. The rise with temperature and the value at 77 K are by Ziman's formula, which at 77 K lay 10 to 80% above the full Boltzmann equation in our tests.", "The wire is a square one along c, the best of three directions at right angles, whose walls scatter every electron diffusely. Wires in other directions may differ: in our two tests on cubic metals, they gave up to 7% more in NiAl, and about twice as much in ReO₃.", "The mean free path isn't scaled to the converged plasma energy, and its convergence with the mesh for the Fermi surface wasn't checked. With an eighth of the points on the mesh for the Fermi surface, the resistivity comes out 2% lower, and changes by up to 3% along single directions, and the wire's differs by under 1%. The full mesh's density of states is within 3% of the converged one. There were 2 runs, in which the phonons' mesh, the k-points and the Fermi surface's mesh stood for supercells of the following widths. At 12, 36 and 97 Å, the softest phonons depended much on their interpolation, and λ was 0.37. The run at 14, 42 and 111 Å gave this result.", "The remaining notes are on the crystal's structure and ground state.", "Another structure of this formula, a measured one (COD 2018282) in space group P6_3/mmc too but with its atoms arranged differently, lies 17 meV per atom above the crystal."]}, "run_times": {"this_property": ["PBEsol single point (4 atoms, 144 k-points): 5 s on 4 vCPUs (AMD EPYC).", "PBEsol relaxation, 2 runs (4 atoms): 11 s (486 k-points, 9 steps) and 15 s (2,890 k-points, 6 steps) on 4 vCPUs (AMD EPYC).", "PBEsol+SOC DFPT electron–phonon coupling with its ground state, Boltzmann resistivity and Eliashberg equations, 2 runs (4 atoms): 29 min (486 k-points, 18-point q-mesh, 9,216-point fine k- and q-mesh) and 32 min (864 k-points, 32-point q-mesh, 16,384-point fine k- and q-mesh) on 60 vCPUs.", "Together these used 61 vCPU-hours."]}}